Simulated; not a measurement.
{"series": "On YF₃(010), one Y atom takes 2 of an anionic ligand in exchange for the surface's halide", "what_changes": "the ligand", "about": "These values are gathered from the members' own records, and the series may have further members that aren't given here. A pair of members is compared in the methods that have both. The methods disagree on it if two put it in opposite orders, each by more than any stated margin, and it's otherwise too close to tell if one is within that margin. Signs are counted likewise. A percentage is null where the mean size is within the margin. Agreement between methods doesn't show that they're right.", "quantities": [{"quantity": "the energy to take up the last ligand from its acid, in eV", "methods_and_checks": ["A model of a step in thermal atomic layer etching. Materials and reagents are varied systematically, so this pair needn't be a known or workable etch. Each value is the energy of its equation's right side less the left, so a large positive one is a very unfavourable step. What isn't in square brackets is a gas. Each gas is the one written molecule, though some would condense or form dimers, as those of Al and Ga do strongly. Plane-wave PAW DFT, with no zero-point terms. Learned potentials proposed the structures, r²SCAN+rVV10 converged them, and any other method is a single point on those. RPBE has no dispersion term, so can put a state that dispersion binds, as it does a large adsorbed molecule, far too high. This sort missed our check against the temperatures at which chlorosilanes and TiCl₄ begin to etch fluoride powders, which tests only an order. Over 17 cases, the energy of an atom's whole removal from one flat face in r²SCAN+rVV10 put 28 of 38 like pairs (74%) in the measured order, where the mark was 75% and chance gives 50%. Those cases rest on seven slabs, and no other ligand or sort of surface was tested. With two or more ligands on the atom, one search alone can miss a far lower form. "], "members": [{"member": "Br", "note": "[Y with 1 Br] + HBr → [Y with 2 Br] + HF. With 2 Br, a ligand is mainly bonded to a neighbouring Y atom.", "r²SCAN+rVV10": 0.06, "HSE06-D3(BJ)": -0.1, "rev-vdW-DF2": 0.14, "RPBE": 0.36, "ωB97M-V": 0.01}, {"member": "CH₃", "note": "[Y with 1 CH₃] + CH₄ → [Y with 2 CH₃] + HF. With 2 CH₃, a form with a ligand on a neighbouring atom may lie lower.", "r²SCAN+rVV10": 3.02, "HSE06-D3(BJ)": 2.86, "rev-vdW-DF2": 2.93, "RPBE": 3.05, "ωB97M-V": 2.95}, {"member": "Cl", "note": "[Y with 1 Cl] + HCl → [Y with 2 Cl] + HF. With 2 Cl, a ligand is mainly bonded to a neighbouring Y atom.", "r²SCAN+rVV10": 0.11, "HSE06-D3(BJ)": 0.0, "rev-vdW-DF2": 0.16, "RPBE": 0.33, "ωB97M-V": 0.07}, {"member": "C₂H₅", "note": "[Y with 1 C₂H₅] + C₂H₆ → [Y with 2 C₂H₅] + HF. With 2 C₂H₅, a form with a ligand on a neighbouring atom may lie lower.", "r²SCAN+rVV10": 3.04, "HSE06-D3(BJ)": 2.9, "rev-vdW-DF2": 2.97, "RPBE": 3.38, "ωB97M-V": 2.99}, {"member": "H", "note": "[Y with 1 H] + H₂ → [Y with 2 H] + HF. With 2 H, a form with a ligand on a neighbouring atom may lie lower. With 2 H, 2 H lie under the surface, and no way there was calculated. So that state's energy isn't that of binding on top.", "r²SCAN+rVV10": 2.46, "HSE06-D3(BJ)": 2.07, "rev-vdW-DF2": 2.22, "RPBE": 1.81, "ωB97M-V": 2.36}, {"member": "HCOO", "note": "[Y with 1 HCOO] + HCOOH → [Y with 2 HCOO] + HF.", "r²SCAN+rVV10": -0.23, "HSE06-D3(BJ)": -0.2, "rev-vdW-DF2": -0.13, "RPBE": 0.37, "ωB97M-V": -0.29}, {"member": "I", "note": "[Y with 1 I] + HI → [Y with 2 I] + HF. With 2 I, a ligand is mainly bonded to a neighbouring Y atom.", "r²SCAN+rVV10": 0.19, "HSE06-D3(BJ)": -0.06, "rev-vdW-DF2": 0.28, "RPBE": 0.55, "ωB97M-V": 0.12}, {"member": "Me₂amd", "note": "[Y with 1 Me₂amd] + H(Me₂amd) → [Y with 2 Me₂amd] + HF. Me₂amd is N,N'-dimethylacetamidinate. By a learned potential, the surface with 2 Me₂amd on its Y atom and 2 F fewer is metastable by about 0.3 eV.", "r²SCAN+rVV10": 0.81, "HSE06-D3(BJ)": 0.83, "rev-vdW-DF2": 0.91, "RPBE": 2.33, "ωB97M-V": 0.66}, {"member": "NMe₂", "note": "[Y with 1 NMe₂] + HNMe₂ → [Y with 2 NMe₂] + HF. NMe₂ is dimethylamide.", "r²SCAN+rVV10": 1.52, "HSE06-D3(BJ)": 1.46, "rev-vdW-DF2": 1.51, "RPBE": 2.26, "ωB97M-V": 1.5}, {"member": "OCH₃", "note": "[Y with 1 OCH₃] + CH₃OH → [Y with 2 OCH₃] + HF.", "r²SCAN+rVV10": 0.52, "HSE06-D3(BJ)": 0.46, "rev-vdW-DF2": 0.49, "RPBE": 0.81, "ωB97M-V": 0.49}, {"member": "acac", "note": "[Y with 1 acac] + Hacac → [Y with 2 acac] + HF. acac is acetylacetonate.", "r²SCAN+rVV10": 0.08, "HSE06-D3(BJ)": 0.03, "rev-vdW-DF2": 0.19, "RPBE": 1.21, "ωB97M-V": -0.07}, {"member": "hfac", "note": "[Y with 1 hfac] + Hhfac → [Y with 2 hfac] + HF. hfac is hexafluoroacetylacetonate.", "r²SCAN+rVV10": -0.22, "HSE06-D3(BJ)": -0.03, "rev-vdW-DF2": 0.05, "RPBE": 1.36, "ωB97M-V": -0.3}], "agreement": {"margin": 0.03, "all methods but RPBE": {"on_each_member's_sign": {"agree": 7, "disagree": 4, "too_close_to_tell": 1}, "on_each_pair's_order": {"agree": 56, "disagree": 4, "too_close_to_tell": 6}}, "all methods": {"on_each_member's_sign": {"agree": 6, "disagree": 5, "too_close_to_tell": 1}, "on_each_pair's_order": {"agree": 48, "disagree": 14, "too_close_to_tell": 4}}, "HSE06-D3(BJ) against r²SCAN+rVV10": {"on_each_member's_sign": {"agree": 7, "disagree": 2, "too_close_to_tell": 3}, "on_each_pair's_order": {"agree": 57, "disagree": 3, "too_close_to_tell": 6}, "mean_difference": -0.095, "mean_absolute_difference_as_percent_of_the_mean_size": 13.2, "mean_absolute_difference_in_changes_between_members_as_percent_of_their_mean_size": 12.0}, "rev-vdW-DF2 against r²SCAN+rVV10": {"on_each_member's_sign": {"agree": 11, "disagree": 1}, "on_each_pair's_order": {"agree": 61, "disagree": 0, "too_close_to_tell": 5}, "mean_difference": 0.03, "mean_absolute_difference_as_percent_of_the_mean_size": 10.1, "mean_absolute_difference_in_changes_between_members_as_percent_of_their_mean_size": 10.5}, "ωB97M-V against r²SCAN+rVV10": {"on_each_member's_sign": {"agree": 10, "disagree": 1, "too_close_to_tell": 1}, "on_each_pair's_order": {"agree": 62, "disagree": 0, "too_close_to_tell": 4}, "mean_difference": -0.0725, "mean_absolute_difference_as_percent_of_the_mean_size": 7.1, "mean_absolute_difference_in_changes_between_members_as_percent_of_their_mean_size": 3.4}, "RPBE against r²SCAN+rVV10": {"on_each_member's_sign": {"agree": 10, "disagree": 2}, "on_each_pair's_order": {"agree": 49, "disagree": 11, "too_close_to_tell": 6}, "mean_difference": 0.538, "mean_absolute_difference_as_percent_of_the_mean_size": 63.3, "mean_absolute_difference_in_changes_between_members_as_percent_of_their_mean_size": 51.9}}}, {"quantity": "the energy for the atom to leave with its ligands, in eV", "methods_and_checks": ["A model of a step in thermal atomic layer etching. Materials and reagents are varied systematically, so this pair needn't be a known or workable etch. Each value is the energy of its equation's right side less the left, so a large positive one is a very unfavourable step. What isn't in square brackets is a gas. Each gas is the one written molecule, though some would condense or form dimers, as those of Al and Ga do strongly. Plane-wave PAW DFT, with no zero-point terms. Learned potentials proposed the structures, r²SCAN+rVV10 converged them, and any other method is a single point on those. RPBE has no dispersion term, so can put a state that dispersion binds, as it does a large adsorbed molecule, far too high. This sort missed our check against the temperatures at which chlorosilanes and TiCl₄ begin to etch fluoride powders, which tests only an order. Over 17 cases, the energy of an atom's whole removal from one flat face in r²SCAN+rVV10 put 28 of 38 like pairs (74%) in the measured order, where the mark was 75% and chance gives 50%. Those cases rest on seven slabs, and no other ligand or sort of surface was tested. With two or more ligands on the atom, one search alone can miss a far lower form. "], "members": [{"member": "Br", "note": "[Y with 2 Br] → [vacancy] + YFBr₂. With 2 Br, a ligand is mainly bonded to a neighbouring Y atom.", "r²SCAN+rVV10": 6.37, "HSE06-D3(BJ)": 5.95, "rev-vdW-DF2": 5.42, "RPBE": 2.89, "ωB97M-V": 6.55}, {"member": "CH₃", "note": "[Y with 2 CH₃] → [vacancy] + YF(CH₃)₂. With 2 CH₃, a form with a ligand on a neighbouring atom may lie lower.", "r²SCAN+rVV10": 6.07, "HSE06-D3(BJ)": 5.58, "rev-vdW-DF2": 5.18, "RPBE": 2.84, "ωB97M-V": 6.22}, {"member": "Cl", "note": "[Y with 2 Cl] → [vacancy] + YFCl₂. With 2 Cl, a ligand is mainly bonded to a neighbouring Y atom.", "r²SCAN+rVV10": 6.38, "HSE06-D3(BJ)": 5.9, "rev-vdW-DF2": 5.45, "RPBE": 3.02, "ωB97M-V": 6.54}, {"member": "C₂H₅", "note": "[Y with 2 C₂H₅] → [vacancy] + YF(C₂H₅)₂. With 2 C₂H₅, a form with a ligand on a neighbouring atom may lie lower.", "r²SCAN+rVV10": 6.04, "HSE06-D3(BJ)": 5.56, "rev-vdW-DF2": 5.13, "RPBE": 2.42, "ωB97M-V": 6.22}, {"member": "H", "note": "[Y with 2 H] → [vacancy] + YH₂F. With 2 H, a form with a ligand on a neighbouring atom may lie lower. With 2 H, 2 H lie under the surface, and no way there was calculated. So that state's energy isn't that of binding on top.", "r²SCAN+rVV10": 6.5, "HSE06-D3(BJ)": 6.2, "rev-vdW-DF2": 5.82, "RPBE": 4.16, "ωB97M-V": 6.55}, {"member": "HCOO", "note": "[Y with 2 HCOO] → [vacancy] + YF(HCOO)₂.", "r²SCAN+rVV10": 6.31, "HSE06-D3(BJ)": 5.67, "rev-vdW-DF2": 5.28, "RPBE": 2.49, "ωB97M-V": 6.48}, {"member": "I", "note": "[Y with 2 I] → [vacancy] + YFI₂. With 2 I, a ligand is mainly bonded to a neighbouring Y atom.", "r²SCAN+rVV10": 6.32, "HSE06-D3(BJ)": 6.02, "rev-vdW-DF2": 5.37, "RPBE": 2.73, "ωB97M-V": 6.54}, {"member": "Me₂amd", "note": "[Y with 2 Me₂amd] → [vacancy] + YF(Me₂amd)₂. By a learned potential, the surface with 2 Me₂amd on its Y atom and 2 F fewer is metastable by about 0.3 eV.", "r²SCAN+rVV10": 5.51, "HSE06-D3(BJ)": 4.88, "rev-vdW-DF2": 4.44, "RPBE": 0.46, "ωB97M-V": 5.71}, {"member": "NMe₂", "note": "[Y with 2 NMe₂] → [vacancy] + YF(NMe₂)₂.", "r²SCAN+rVV10": 6.46, "HSE06-D3(BJ)": 5.88, "rev-vdW-DF2": 5.42, "RPBE": 2.14, "ωB97M-V": 6.63}, {"member": "OCH₃", "note": "[Y with 2 OCH₃] → [vacancy] + YF(OCH₃)₂.", "r²SCAN+rVV10": 6.68, "HSE06-D3(BJ)": 6.11, "rev-vdW-DF2": 5.72, "RPBE": 3.11, "ωB97M-V": 6.79}, {"member": "acac", "note": "[Y with 2 acac] → [vacancy] + YF(acac)₂.", "r²SCAN+rVV10": 5.35, "HSE06-D3(BJ)": 4.84, "rev-vdW-DF2": 4.35, "RPBE": 0.8, "ωB97M-V": 5.56}, {"member": "hfac", "note": "[Y with 2 hfac] → [vacancy] + YF(hfac)₂.", "r²SCAN+rVV10": 5.69, "HSE06-D3(BJ)": 4.81, "rev-vdW-DF2": 4.42, "RPBE": 0.39, "ωB97M-V": 5.84}], "agreement": {"margin": 0.03, "all methods but RPBE": {"on_each_member's_sign": {"agree": 12, "disagree": 0}, "on_each_pair's_order": {"agree": 51, "disagree": 7, "too_close_to_tell": 8}}, "all methods": {"on_each_member's_sign": {"agree": 12, "disagree": 0}, "on_each_pair's_order": {"agree": 45, "disagree": 16, "too_close_to_tell": 5}}, "HSE06-D3(BJ) against r²SCAN+rVV10": {"on_each_member's_sign": {"agree": 12, "disagree": 0}, "on_each_pair's_order": {"agree": 55, "disagree": 6, "too_close_to_tell": 5}, "mean_difference": -0.523, "mean_absolute_difference_as_percent_of_the_mean_size": 8.5, "mean_absolute_difference_in_changes_between_members_as_percent_of_their_mean_size": 37.1}, "rev-vdW-DF2 against r²SCAN+rVV10": {"on_each_member's_sign": {"agree": 12, "disagree": 0}, "on_each_pair's_order": {"agree": 59, "disagree": 1, "too_close_to_tell": 6}, "mean_difference": -0.973, "mean_absolute_difference_as_percent_of_the_mean_size": 15.9, "mean_absolute_difference_in_changes_between_members_as_percent_of_their_mean_size": 30.7}, "ωB97M-V against r²SCAN+rVV10": {"on_each_member's_sign": {"agree": 12, "disagree": 0}, "on_each_pair's_order": {"agree": 57, "disagree": 1, "too_close_to_tell": 8}, "mean_difference": 0.162, "mean_absolute_difference_as_percent_of_the_mean_size": 2.6, "mean_absolute_difference_in_changes_between_members_as_percent_of_their_mean_size": 10.6}, "RPBE against r²SCAN+rVV10": {"on_each_member's_sign": {"agree": 12, "disagree": 0}, "on_each_pair's_order": {"agree": 51, "disagree": 12, "too_close_to_tell": 3}, "mean_difference": -3.85, "mean_absolute_difference_as_percent_of_the_mean_size": 62.7, "mean_absolute_difference_in_changes_between_members_as_percent_of_their_mean_size": 197.4}}}, {"quantity": "the energy of the whole removal from this site, in eV", "methods_and_checks": ["A model of a step in thermal atomic layer etching. Materials and reagents are varied systematically, so this pair needn't be a known or workable etch. Each value is the energy of its equation's right side less the left, so a large positive one is a very unfavourable step. What isn't in square brackets is a gas. Each gas is the one written molecule, though some would condense or form dimers, as those of Al and Ga do strongly. Plane-wave PAW DFT, with no zero-point terms. Learned potentials proposed the structures, r²SCAN+rVV10 converged them, and any other method is a single point on those. RPBE has no dispersion term, so can put a state that dispersion binds, as it does a large adsorbed molecule, far too high. This sort missed our check against the temperatures at which chlorosilanes and TiCl₄ begin to etch fluoride powders, which tests only an order. Over 17 cases, the energy of an atom's whole removal from one flat face in r²SCAN+rVV10 put 28 of 38 like pairs (74%) in the measured order, where the mark was 75% and chance gives 50%. Those cases rest on seven slabs, and no other ligand or sort of surface was tested. With two or more ligands on the atom, one search alone can miss a far lower form. "], "members": [{"member": "Br", "note": "[surface] + 2 HBr → [vacancy] + YFBr₂ + 2 HF.", "r²SCAN+rVV10": 6.5, "HSE06-D3(BJ)": 5.77, "rev-vdW-DF2": 5.7, "RPBE": 3.58, "ωB97M-V": 6.59}, {"member": "CH₃", "note": "[surface] + 2 CH₄ → [vacancy] + YF(CH₃)₂ + 2 HF.", "r²SCAN+rVV10": 12.06, "HSE06-D3(BJ)": 11.24, "rev-vdW-DF2": 10.97, "RPBE": 8.84, "ωB97M-V": 12.08}, {"member": "Cl", "note": "[surface] + 2 HCl → [vacancy] + YFCl₂ + 2 HF.", "r²SCAN+rVV10": 6.61, "HSE06-D3(BJ)": 5.9, "rev-vdW-DF2": 5.77, "RPBE": 3.65, "ωB97M-V": 6.69}, {"member": "C₂H₅", "note": "[surface] + 2 C₂H₆ → [vacancy] + YF(C₂H₅)₂ + 2 HF.", "r²SCAN+rVV10": 11.98, "HSE06-D3(BJ)": 11.22, "rev-vdW-DF2": 10.93, "RPBE": 8.96, "ωB97M-V": 12.09}, {"member": "H", "note": "[surface] + 2 H₂ → [vacancy] + YH₂F + 2 HF.", "r²SCAN+rVV10": 11.45, "HSE06-D3(BJ)": 10.53, "rev-vdW-DF2": 10.43, "RPBE": 8.16, "ωB97M-V": 11.32}, {"member": "HCOO", "note": "[surface] + 2 HCOOH → [vacancy] + YF(HCOO)₂ + 2 HF.", "r²SCAN+rVV10": 5.96, "HSE06-D3(BJ)": 5.36, "rev-vdW-DF2": 5.12, "RPBE": 3.26, "ωB97M-V": 6.03}, {"member": "I", "note": "[surface] + 2 HI → [vacancy] + YFI₂ + 2 HF.", "r²SCAN+rVV10": 6.67, "HSE06-D3(BJ)": 5.9, "rev-vdW-DF2": 5.91, "RPBE": 3.76, "ωB97M-V": 6.78}, {"member": "Me₂amd", "note": "[surface] + 2 H(Me₂amd) → [vacancy] + YF(Me₂amd)₂ + 2 HF.", "r²SCAN+rVV10": 6.99, "HSE06-D3(BJ)": 6.26, "rev-vdW-DF2": 6.07, "RPBE": 4.33, "ωB97M-V": 7.04}, {"member": "NMe₂", "note": "[surface] + 2 HNMe₂ → [vacancy] + YF(NMe₂)₂ + 2 HF.", "r²SCAN+rVV10": 9.42, "HSE06-D3(BJ)": 8.69, "rev-vdW-DF2": 8.35, "RPBE": 6.42, "ωB97M-V": 9.56}, {"member": "OCH₃", "note": "[surface] + 2 CH₃OH → [vacancy] + YF(OCH₃)₂ + 2 HF.", "r²SCAN+rVV10": 7.72, "HSE06-D3(BJ)": 7.05, "rev-vdW-DF2": 6.7, "RPBE": 4.72, "ωB97M-V": 7.78}, {"member": "acac", "note": "[surface] + 2 Hacac → [vacancy] + YF(acac)₂ + 2 HF.", "r²SCAN+rVV10": 5.35, "HSE06-D3(BJ)": 4.7, "rev-vdW-DF2": 4.55, "RPBE": 2.76, "ωB97M-V": 5.3}, {"member": "hfac", "note": "[surface] + 2 Hhfac → [vacancy] + YF(hfac)₂ + 2 HF.", "r²SCAN+rVV10": 5.17, "HSE06-D3(BJ)": 4.55, "rev-vdW-DF2": 4.39, "RPBE": 2.61, "ωB97M-V": 5.19}], "agreement": {"margin": 0.03, "all methods but RPBE": {"on_each_member's_sign": {"agree": 12, "disagree": 0}, "on_each_pair's_order": {"agree": 64, "disagree": 0, "too_close_to_tell": 2}}, "all methods": {"on_each_member's_sign": {"agree": 12, "disagree": 0}, "on_each_pair's_order": {"agree": 64, "disagree": 1, "too_close_to_tell": 1}}, "HSE06-D3(BJ) against r²SCAN+rVV10": {"on_each_member's_sign": {"agree": 12, "disagree": 0}, "on_each_pair's_order": {"agree": 64, "disagree": 0, "too_close_to_tell": 2}, "mean_difference": -0.726, "mean_absolute_difference_as_percent_of_the_mean_size": 9.1, "mean_absolute_difference_in_changes_between_members_as_percent_of_their_mean_size": 3.5}, "rev-vdW-DF2 against r²SCAN+rVV10": {"on_each_member's_sign": {"agree": 12, "disagree": 0}, "on_each_pair's_order": {"agree": 66, "disagree": 0}, "mean_difference": -0.916, "mean_absolute_difference_as_percent_of_the_mean_size": 11.5, "mean_absolute_difference_in_changes_between_members_as_percent_of_their_mean_size": 5.1}, "ωB97M-V against r²SCAN+rVV10": {"on_each_member's_sign": {"agree": 12, "disagree": 0}, "on_each_pair's_order": {"agree": 65, "disagree": 0, "too_close_to_tell": 1}, "mean_difference": 0.0475, "mean_absolute_difference_as_percent_of_the_mean_size": 1.0, "mean_absolute_difference_in_changes_between_members_as_percent_of_their_mean_size": 2.9}, "RPBE against r²SCAN+rVV10": {"on_each_member's_sign": {"agree": 12, "disagree": 0}, "on_each_pair's_order": {"agree": 65, "disagree": 1}, "mean_difference": -2.9, "mean_absolute_difference_as_percent_of_the_mean_size": 36.3, "mean_absolute_difference_in_changes_between_members_as_percent_of_their_mean_size": 9.4}}}, {"quantity": "the energy of the whole removal from the bulk crystal, in eV", "methods_and_checks": ["A model of a step in thermal atomic layer etching. Materials and reagents are varied systematically, so this pair needn't be a known or workable etch. Each value is the energy of its equation's right side less the left, so a large positive one is a very unfavourable step. What isn't in square brackets is a gas. Each gas is the one written molecule, though some would condense or form dimers, as those of Al and Ga do strongly. Plane-wave PAW DFT, with no zero-point terms. Learned potentials proposed the structures, r²SCAN+rVV10 converged them, and any other method is a single point on those. RPBE has no dispersion term, so can put a state that dispersion binds, as it does a large adsorbed molecule, far too high. This sort missed our check against the temperatures at which chlorosilanes and TiCl₄ begin to etch fluoride powders, which tests only an order. Over 17 cases, the energy of an atom's whole removal from one flat face in r²SCAN+rVV10 put 28 of 38 like pairs (74%) in the measured order, where the mark was 75% and chance gives 50%. Those cases rest on seven slabs, and no other ligand or sort of surface was tested. With two or more ligands on the atom, one search alone can miss a far lower form. "], "members": [{"member": "Br", "note": "[Y's share of the crystal] + 2 HBr → YFBr₂ + 2 HF.", "r²SCAN+rVV10": 4.75, "HSE06-D3(BJ)": 4.3, "rev-vdW-DF2": 4.22, "RPBE": 2.68, "ωB97M-V": 4.76}, {"member": "CH₃", "note": "[Y's share of the crystal] + 2 CH₄ → YF(CH₃)₂ + 2 HF.", "r²SCAN+rVV10": 10.31, "HSE06-D3(BJ)": 9.77, "rev-vdW-DF2": 9.49, "RPBE": 7.95, "ωB97M-V": 10.24}, {"member": "Cl", "note": "[Y's share of the crystal] + 2 HCl → YFCl₂ + 2 HF.", "r²SCAN+rVV10": 4.86, "HSE06-D3(BJ)": 4.43, "rev-vdW-DF2": 4.29, "RPBE": 2.76, "ωB97M-V": 4.85}, {"member": "C₂H₅", "note": "[Y's share of the crystal] + 2 C₂H₆ → YF(C₂H₅)₂ + 2 HF.", "r²SCAN+rVV10": 10.23, "HSE06-D3(BJ)": 9.75, "rev-vdW-DF2": 9.45, "RPBE": 8.07, "ωB97M-V": 10.25}, {"member": "H", "note": "[Y's share of the crystal] + 2 H₂ → YH₂F + 2 HF.", "r²SCAN+rVV10": 9.7, "HSE06-D3(BJ)": 9.06, "rev-vdW-DF2": 8.95, "RPBE": 7.27, "ωB97M-V": 9.48}, {"member": "HCOO", "note": "[Y's share of the crystal] + 2 HCOOH → YF(HCOO)₂ + 2 HF.", "r²SCAN+rVV10": 4.21, "HSE06-D3(BJ)": 3.89, "rev-vdW-DF2": 3.64, "RPBE": 2.37, "ωB97M-V": 4.19}, {"member": "I", "note": "[Y's share of the crystal] + 2 HI → YFI₂ + 2 HF.", "r²SCAN+rVV10": 4.92, "HSE06-D3(BJ)": 4.43, "rev-vdW-DF2": 4.43, "RPBE": 2.87, "ωB97M-V": 4.94}, {"member": "Me₂amd", "note": "[Y's share of the crystal] + 2 H(Me₂amd) → YF(Me₂amd)₂ + 2 HF.", "r²SCAN+rVV10": 5.24, "HSE06-D3(BJ)": 4.79, "rev-vdW-DF2": 4.59, "RPBE": 3.43, "ωB97M-V": 5.2}, {"member": "NMe₂", "note": "[Y's share of the crystal] + 2 HNMe₂ → YF(NMe₂)₂ + 2 HF.", "r²SCAN+rVV10": 7.67, "HSE06-D3(BJ)": 7.22, "rev-vdW-DF2": 6.87, "RPBE": 5.52, "ωB97M-V": 7.72}, {"member": "OCH₃", "note": "[Y's share of the crystal] + 2 CH₃OH → YF(OCH₃)₂ + 2 HF.", "r²SCAN+rVV10": 5.97, "HSE06-D3(BJ)": 5.57, "rev-vdW-DF2": 5.22, "RPBE": 3.83, "ωB97M-V": 5.94}, {"member": "acac", "note": "[Y's share of the crystal] + 2 Hacac → YF(acac)₂ + 2 HF.", "r²SCAN+rVV10": 3.6, "HSE06-D3(BJ)": 3.23, "rev-vdW-DF2": 3.07, "RPBE": 1.87, "ωB97M-V": 3.46}, {"member": "hfac", "note": "[Y's share of the crystal] + 2 Hhfac → YF(hfac)₂ + 2 HF.", "r²SCAN+rVV10": 3.42, "HSE06-D3(BJ)": 3.08, "rev-vdW-DF2": 2.91, "RPBE": 1.72, "ωB97M-V": 3.35}], "agreement": {"margin": 0.03, "all methods but RPBE": {"on_each_member's_sign": {"agree": 12, "disagree": 0}, "on_each_pair's_order": {"agree": 64, "disagree": 0, "too_close_to_tell": 2}}, "all methods": {"on_each_member's_sign": {"agree": 12, "disagree": 0}, "on_each_pair's_order": {"agree": 64, "disagree": 1, "too_close_to_tell": 1}}, "HSE06-D3(BJ) against r²SCAN+rVV10": {"on_each_member's_sign": {"agree": 12, "disagree": 0}, "on_each_pair's_order": {"agree": 64, "disagree": 0, "too_close_to_tell": 2}, "mean_difference": -0.447, "mean_absolute_difference_as_percent_of_the_mean_size": 7.2, "mean_absolute_difference_in_changes_between_members_as_percent_of_their_mean_size": 3.4}, "rev-vdW-DF2 against r²SCAN+rVV10": {"on_each_member's_sign": {"agree": 12, "disagree": 0}, "on_each_pair's_order": {"agree": 66, "disagree": 0}, "mean_difference": -0.646, "mean_absolute_difference_as_percent_of_the_mean_size": 10.3, "mean_absolute_difference_in_changes_between_members_as_percent_of_their_mean_size": 5.1}, "ωB97M-V against r²SCAN+rVV10": {"on_each_member's_sign": {"agree": 12, "disagree": 0}, "on_each_pair's_order": {"agree": 65, "disagree": 0, "too_close_to_tell": 1}, "mean_difference": -0.0417, "mean_absolute_difference_as_percent_of_the_mean_size": 0.9, "mean_absolute_difference_in_changes_between_members_as_percent_of_their_mean_size": 2.9}, "RPBE against r²SCAN+rVV10": {"on_each_member's_sign": {"agree": 12, "disagree": 0}, "on_each_pair's_order": {"agree": 65, "disagree": 1}, "mean_difference": -2.04, "mean_absolute_difference_as_percent_of_the_mean_size": 32.8, "mean_absolute_difference_in_changes_between_members_as_percent_of_their_mean_size": 9.4}}}]}